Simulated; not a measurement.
{"formula": "Ba2Pt", "space_group": "R-3m", "property": "one free layer's structure and bands, and the energy to peel it off the crystal", "method": {"name": "r²SCAN+rVV10", "program": "dft", "known_error": "In our tests its exfoliation energies lay within the wide scatter of measurements for three crystals and 35% under the one measurement for a fourth, and of gapless layers only graphene has been compared, whose work function it put 0.3 eV too low."}, "notes": ["The layer's values leave out spin–orbit coupling.", "The layer was relaxed with about 14 Å of vacuum between its images, keeping its symmetry, and wasn't tested for distortions or unstable vibrations. Its cell is converged to about 0.3% by its stress, with any steps made between relaxations in fixed cells.", "The space group and the ground state are the bulk crystal's, as are the sizes of the errors in the later notes, though their warnings about the method hold for the layer too."], "caution": "Some of these results are doubtful; see the notes after them.", "values": {"exfoliation_energy_meV_per_Å2": 32.3, "exfoliation_energy_meV_per_atom": 193, "layer_band_gap_eV": 0.0, "layer_states_at_fermi_level_per_eV_per_atom": 1.2, "layer_work_function_eV": 2.47, "layer_magnetic_order": "none", "layer_thickness_between_outermost_nuclei_Å": 3.28, "layer_strain_when_freed_percent": 0.0, "layer_spacing_in_the_crystal_Å": 7.42, "shortest_contact_between_layers_Å": 4.85}, "structure": {"free_layer": {"layer_group_in_its_standard_setting": "p-3m1", "cell": {"a": 4.553, "b": 4.553, "gamma": 120.0}, "columns": ["element", "x", "y", "height_Å"], "atoms": [["Ba", 0.3333, 0.6667, -1.641], ["Ba", 0.6667, 0.3333, 1.641], ["Pt", 0.0, 0.0, 0.0]], "relaxed_in": "r²SCAN+rVV10"}, "bulk_crystal": {"cell": {"a": 4.553, "c": 22.26}, "sites": [["Ba", "6c", 0, 0, 0.2582], ["Pt", "3a", 0, 0, 0]], "relaxed_in": "r²SCAN+rVV10", "starting_structure": "a calculated one from the Materials Cloud three-dimensional crystals database, as copied in the data set Massive Atomic Diversity"}}, "ground_state": {"method": "r²SCAN+rVV10", "program": "dft", "energy_above_hull_meV_per_atom": 0, "magnetic_order": "none"}, "notes_on_the_results": {"notes": ["The shortest contact between the crystal's layers is Ba–Ba, which may be partly a chemical bond, unlike those in the van der Waals crystals of our tests.", "The remaining notes are on the crystal's structure and ground state.", "Only estimates put some other structures of this formula higher, so one may still be lower. They rest partly on a stored DFT result in the DFT code's r²SCAN, shifted by a fit to the scale of the DFT code's r²SCAN+rVV10, and partly on a structure that a learned potential relaxed, and DFT didn't."]}, "run_times": {"this_property": ["r²SCAN+rVV10 single point, 8 runs (3 atoms): from 8 s (144 k-points, cell with vacuum) to 54 s (144 k-points, spin-polarised, cell with vacuum) on 4 vCPUs, summing to 3.0 min.", "r²SCAN+rVV10 single point (3 atoms, 1,296 k-points): 8 s on 16 vCPUs (AMD EPYC).", "r²SCAN+rVV10 relaxation in a fixed cell, 2 runs (3 atoms, 144 k-points, spin-polarised, cell with vacuum, 4 steps): 44 to 46 s each on 16 vCPUs.", "r²SCAN+rVV10 single point with band energies (3 atoms, 144 k-points, bands at 111 k-points, cell with vacuum): 11 s on 4 vCPUs (AMD EPYC).", "Together these used 39 vCPU-minutes."]}}